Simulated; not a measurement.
{"formula": "Ba2Mg6In", "space_group": "C2/m", "property": "Bader charges", "method": {"name": "r²SCAN, with Bader's analysis of the density", "program": "our DFT code", "known_error": "In our tests on over 100 crystals, our DFT code's and VASP's mean charges of an element differed by 0.01 e in the median, and by about 0.3 e at most, in perchlorates, where our DFT code's match a calculation with all the electrons."}, "notes": ["Sites are numbered by element in the order of the structure's list, and are given only where an element's atoms differ by 0.05 e or more.", "A Bader charge is not an oxidation state: in a salt it's usually smaller, and in an alloy it also counts how the atoms share the space.", "Our own script averages the atoms' charges, and gives any maximum of the density on a bond between two like atoms of a non-metal or metalloid to those atoms.", "Electrons between the atoms, as in an electride, count as an atom's unless the density has a maximum there."], "structure": {"cell": {"a": 10.727, "b": 6.942, "c": 7.405, "beta": 96.68}, "sites": [["Ba", "4i", 0.3414, 0, 0.1161], ["Mg", "4i", 0.1295, 0, 0.6769], ["Mg", "8j", 0.1152, 0.2735, 0.3676], ["In", "2a", 0, 0, 0]], "relaxed_in": "r²SCAN", "starting_structure": "a calculated one from the Alexandria database"}, "values": {"mean_charges_e": {"Ba": 1.05, "Mg": 0.02, "In": -2.24}, "charges_of_unlike_sites_e": {"Mg1": 0.39, "Mg2": -0.16}, "mean_basin_volumes_Å3": {"Ba": 32.4, "Mg": 25.8, "In": 54.0}}, "ground_state": {"method": "r²SCAN", "program": "our DFT code", "energy_above_hull_meV_per_atom": 68, "magnetic_order": "none"}, "run_times": {"this_property": ["Our DFT code, r²SCAN single point with Bader charges (9 atoms, 384 k-points): 15 s on 16 vCPUs (AMD EPYC)."]}}